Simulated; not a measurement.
{"formula": "Sc2Si2O7", "space_group": "Fd-3m", "property": "point defect", "of": {"defect": "F on O's site", "site": ["O", "48f", 0.4261, 0.125, 0.125]}, "method": {"name": "r²SCAN supercell at one k-point, searched from several starting structures in PBEsol, corrected for its size, and set against HSE06's band edges", "program": "VASP 6.6.1, with our DFT code for the band edges and the permittivity, and pydefect 0.10.1 for the correction", "known_error": "Twenty donors' levels were 0.15 eV from measured ones on average, but the seven deeper than 0.1 eV were 0.4 off and the worst 1.4; formation energies were 0.5 eV off for Schottky and Frenkel pairs, nearly all in halides, and a like calculation of neutral oxygen vacancies was 0.8 eV off."}, "notes": ["The remaining notes are on the crystal's structure and ground state.", "The measured crystal that matches it was made under high pressure, and may be only metastable at normal pressure.", "A real form can lie above another if it is made at high pressure or temperature. DFT can also misrank two forms, as r²SCAN puts rutile above anatase, and hcp Co above bcc.", "The gap in r²SCAN is typically 20 to 30% too narrow, by our tests."], "caution": "Some of these results are doubtful; see the notes after them.", "values": {"host_band_gap_eV": 5.67, "stable_charges": [1, 0], "further_charges_may_be_stable": true, "transition_levels": [{"charges": "+1/0", "above_valence_band_eV": null, "below_conduction_band_eV": null}], "formation_energy_with_fermi_level_at_valence_band_top_eV": {"+1": -3.08, "0": null}, "formation_energy_with_fermi_level_in_mid_gap_eV": -0.25, "growth_for_these_energies": {"favours_the_defect": "most", "chemical_potentials_from_elements_at_0_K_eV": {"F": -4.8, "O": -4.53}, "in_equilibrium_with": ["the phases into which the crystal would decompose, in its place", "elemental Si", "solid SiO₂ from the Materials Project", "solid Sc₂SiO₅ from the Materials Project", "solid ScOF from the Materials Project"]}, "unpaired_electrons": {"+1": 0, "0": 1}}, "structure": {"origin_choice": 2, "cell": {"a": 9.286}, "sites": [["Sc", "16c", 0, 0, 0], ["Si", "16d", 0.5, 0.5, 0.5], ["O", "8a", 0.125, 0.125, 0.125], ["O", "48f", 0.4261, 0.125, 0.125]], "relaxed_in": "r²SCAN", "starting_structure": "a measured one from the Crystallography Open Database"}, "ground_state": {"method": "r²SCAN", "program": "our DFT code", "energy_above_hull_meV_per_atom": 68, "magnetic_order": "none"}, "notes_on_the_results": {"notes": ["Charges from +1 to −1 were calculated, in a supercell of 88 atoms whose images lie 9.3 Å apart. There, at one mean-value k-point, away from Γ, VASP relaxed ten defect structures with PBEsol, and then, with r²SCAN, the best at each charge that the defect held. A relaxation stops, often at its first step in the second functional, once it is predicted to gain under 4 meV more in the first or 8 meV in the second, and that gain is counted. One that runs out of steps may have up to 50 meV left. The size correction (after Kumagai and Oba) uses a static permittivity of 23. Of two sites it is on the one that is lowest at a charge of +1, by 0.86 eV in PBEsol. Its other charges were started only there, and on another site its levels may differ.", "Aligned by the mean electrostatic potential, HSE06's valence-band top lies 0.78 eV below r²SCAN's, and its conduction-band bottom 0.55 eV above r²SCAN's, whose gap is 4.35 eV with the supercell's settings. Unless it is said below, a deep level stays put while those edges move, so its depth changes by that edge's shift.", "It isn't known whether the defect can turn negative.", "At a charge of +1, it has 2 Si at 1.87 Å and 2 Sc at 2.56 Å, where O had 2 Si at 1.78 Å and 2 Sc at 2.32 Å. At a charge of 0 the defect has the localised electron. 31% of its orbital is on one Sc, with 51% in all on three more Sc nearby. The first Sc's 8 bonds to O, of 2.01 to 2.34 Å, change by between −0.03 and +0.07 Å.", "These energies put the crystal 37 meV per atom above its competing phases of other formulas, so it is taken as level with them, which narrows the chemical potentials' range or fixes them.", "The following capture's numbers are only for information, and aren't settled, since the energy of one of its two charges isn't. At a charge of 0 the defect can capture a hole from the valence-band top, which frees 4.80 eV. The atoms then move, by 1.3 amu^½ Å in mass-weighted distance, and give 0.69 eV to phonons, so the emission peaks at 4.11 eV. Of that relaxation, 0.35 eV is the correction for the cell's size, mostly for the ions' polarisation beyond it. The motion and its forces are only those within the cell. By the forces that set off that motion, the phonons' mean energy is 74 meV, and so the Huang–Rhys factor is 9.3. That makes the band 0.53 eV wide at half its height in the cold, and 0.57 eV at 300 K. The two states' parabolas cross 6.1 eV up, which is the classical barrier to capture without light. Any error in HSE06's gap passes into these energies.", "At a charge of −1 the extra electrons spread widely from each of the search's usual starting structures that settled in PBEsol, whose conduction band lies too low. A DX centre isn't ruled out.", "At a charge of 0 the electron is loosely trapped. In our tests such ones came out up to 1.1 eV deeper than in HSE06, so that charge's energy and levels aren't settled.", "These numbers aren't settled, and are only for information. With the Fermi level at the valence-band top, the formation energy came out at 1.72 eV at a charge of 0. A localised carrier's energy is from an orbital of the distorted cell without it, and moves with its band edge from r²SCAN to HSE06. Counted from the valence-band top, the runs put the level (+1/0) at 4.80 eV.", "F₂ and O₂ are taken as no richer than at 1000 K and 1 bar, and all else is at 0 K. With the Fermi level less than 3.08 eV above the valence-band top its energy is below zero, so it would form until it had pushed the Fermi level back.", "Only the nearest neighbours are listed, so longer bonds may be left out. HSE06 often makes so wide a gap too narrow, by a few tenths of an eV or, in the widest, by over 2 eV, so levels may lie further from one edge or both than is given, and one just inside the true gap may be missed. The edges' error also passes into the formation energies of charged states, and of those with a shallow or localised carrier.", "The remaining notes are on the crystal's structure and ground state.", "The crystal lies 68 meV per atom above another structure of this formula, a measured one (COD 1528085) in space group C2/m."]}, "run_times": {"this_property": ["Our DFT code, r²SCAN single point (22 atoms, 4×4×4 k-mesh): 7 s on 4 vCPUs (AMD EPYC).", "Our DFT code, HSE06 single point with band energies (22 atoms, 3×3×3 k-mesh, bands at 3 k-points): 28 s on 16 vCPUs (AMD EPYC).", "Our DFT code, r²SCAN single point with band energies (22 atoms, 5×5×5 k-mesh, bands at 4 k-points): 4 s on 4 vCPUs (Intel Xeon 6975P-C).", "Our DFT code, r²SCAN DFPT Γ-point phonons, permittivity and Born charges with their ground state (22 atoms, 4×4×4 k-mesh, further k-points of its own for the field's response): 33 s on 16 vCPUs (AMD EPYC).", "pydefect, finite-size charge corrections, 12 runs: 3 to 5 s each on 4 vCPUs (AMD EPYC), summing to 43 s.", "Its runs, timed or not, include those on the perfect crystal, and any on an element, but not those behind its hull of competing phases."]}}